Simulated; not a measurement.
{"formula": "Cu2SiS3", "space_group": "Cc", "property": "Pockels effect", "method": {"name": "r²SCAN perturbation theory for χ⁽²⁾, the Raman tensors, the Born charges and the vibrations at Γ, in a clamped cell at 0 K and at low optical frequency", "program": "The DFT code for χ⁽²⁾, the Raman tensors and the refractive indices, 0.2.0 for the vibrations, the Born charges and the clamped permittivity, and 0.2.0 for the crystal's structure, with our own scripts for combining those by Veithen, Gonze and Ghosez's formula", "known_error": "In our tests on ten bulk crystals with gaps over 1.5 eV in r²SCAN, a main entry was typically 16% from the measured one and 0.6 to 1.3 times it, but three or four times off against films of AlN and GaN, and other entries were rougher."}, "notes": ["r is in Voigt's notation, with x along a, y along b and z normal to both. Symmetry gives the entries that aren't listed, and all change sign in the inverted crystal.", "Each largest value is over all polarisations of the light and directions of the field. The field's sense, which isn't given, is the one that makes r positive, and its parts' signs follow that.", "A field E changes the refractive index n by −n³rE/2.", "Where copper's 3d shell is filled, it lies too high in r²SCAN, which tends to make the gap far too narrow, so the electrons' response may be several times too large.", "The electrons' and the ions' parts are given for the six largest entries only.", "The remaining notes are on the crystal's structure and ground state.", "r²SCAN puts Cu's and Ag's filled d levels too high, so such a compound's gap is typically 0.6 to 1.1 eV too narrow, and can close."], "values": {"largest_r_pm_per_V": 3.08, "largest_n3r_pm_per_V": 69.3, "largest_n3r_over_the_permittivity_along_the_field_pm_per_V": 7.17, "of_the_largest_r": {"light_polarised": "at θ = 58° from z and φ = 118° from x", "field": "at θ = 68° from z and φ = 121° from x", "electrons_part_pm_per_V": 2.08, "ions_part_pm_per_V": 1.0, "clamped_permittivity_along_the_field": 9.73, "vibrations_that_give_most": [{"frequency_cm-1": 277, "part_pm_per_V": 0.26, "kinetic_energy": "85% on S"}, {"frequency_cm-1": 286, "part_pm_per_V": 0.22, "kinetic_energy": "92% on S"}]}, "r_pm_per_V": {"r21": 1.84, "r62": 1.8, "r42": -1.74, "r11": -1.54, "r23": -1.31, "r51": -0.98, "r31": 0.97, "r13": -0.82, "r33": -0.57, "r53": 0.3}, "electrons_parts_pm_per_V": {"r21": 1.02, "r62": 1.03, "r42": -1.12, "r11": -0.89, "r23": -1.16, "r51": -0.51}, "ions_parts_pm_per_V": {"r21": 0.81, "r62": 0.77, "r42": -0.62, "r11": -0.64, "r23": -0.15, "r51": -0.47}, "refractive_indices_for_light_polarised": {"at θ = 77° from z and φ = 0° from x": 2.774, "along b": 2.807, "at θ = 13° from z and φ = 180° from x": 2.852}}, "structure": {"cell": {"a": 6.308, "b": 11.102, "c": 6.288, "beta": 108.31}, "sites": [["Cu", "4a", 0, 0.0875, 0], ["Cu", "4a", 0.0003, 0.2551, 0.4978], ["Si", "4a", 0.0216, 0.4152, 0.0203], ["S", "4a", 0.3716, 0.4158, 0.117], ["S", "4a", 0.3824, 0.2387, 0.6178], ["S", "4a", 0.3868, 0.0757, 0.1448]], "relaxed_in": "r²SCAN", "starting_structure": "a calculated one from the Materials Project"}, "ground_state": {"method": "r²SCAN", "program": "dft", "energy_above_hull_meV_per_atom": 6, "magnetic_order": "none"}, "notes_on_the_results": {"notes": ["The electrons' response keeps r²SCAN's own gap, which is about 1.6 eV on its k-mesh, though a mesh can miss the band edges. The cell is clamped, as above its acoustic resonances, so the part that a piezoelectric strain adds is left out.", "The product n³r is largest for about the same light and field as r.", "The ratio of n³r to the clamped permittivity along the field is largest for about the same light and field as r.", "The structure was relaxed with older ones, and in this build has forces of up to 0.02 eV/Å. The vibrations and the Born charges have the older ones too."]}, "run_times": {"this_property": ["r²SCAN DFPT Γ-point phonons, permittivity and Born charges with their ground state (12 atoms, 80 k-points, 504-point k-mesh for the field's response in a reduced basis): 17 min on 16 vCPUs (Intel Xeon).", "r²SCAN DFPT Raman tensors and χ⁽²⁾ with their ground state (12 atoms, 4×4×4 k-mesh, further k-points of its own for the field's response): 7.5 min on 16 vCPUs (Intel Xeon).", "Together these used 6.5 vCPU-hours."]}}